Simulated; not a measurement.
{"formula": "Rb2ThF6", "space_group": "P-62m", "property": "point defect", "of": {"defect": "Pr on Th's site"}, "method": {"name": "DD-RSH-CAM supercell at one k-point, with the atoms held where r²SCAN left them after a search in PBEsol, and corrected for its size, with the 4f electrons of Pr held in the core, as many as Pr³⁺ has", "program": "VASP 6.6.1, with our DFT code for the band gap and the permittivities, and pydefect 0.10.1 for the correction", "known_error": "This sort of defect wasn't checked systematically, but donors' levels deeper than 0.1 eV were 0.4 eV from measured ones on average, and anion vacancies' 0.2 eV; any level at which the 4f shell of Pr gains or loses an electron is missing, and so is any charge that needs one."}, "notes": ["Charges from +3 to −1 were calculated, in a supercell of 54 atoms whose images lie 10.3 Å apart. There, at one mean-value k-point, away from Γ, VASP relaxed 17 defect structures with PBEsol, and then, with r²SCAN, the best at each charge that the defect held. A relaxation stops, often at its first step in the second functional, once it is predicted to gain under 4 meV more in the first or 8 meV in the second, and that gain is counted. One that runs out of steps may have up to 50 meV left. The size correction (after Kumagai and Oba) uses a static permittivity of 5.9 to 11.5 by axis.", "This Pr has no valence electron left to give once the defect's charge is −1, so at +1 the further holes are on the host's atoms. Only the nearest neighbours are listed, so longer bonds may be left out.", "The remaining notes are on the crystal's structure and ground state.", "The gap of a halide in r²SCAN is typically 25 to 35% too narrow, by our tests."], "caution": "Some of these results are doubtful; see the notes after them.", "values": {"host_band_gap_eV": 12.66, "stable_charges": [1, 0, -1], "further_charges_may_be_stable": true, "transition_levels": [{"charges": "+1/0", "above_valence_band_eV": 1.76, "below_conduction_band_eV": 10.9}, {"charges": "0/-1", "above_valence_band_eV": 4.1, "below_conduction_band_eV": 8.57}]}, "structure": {"cell": {"a": 6.854, "c": 3.837}, "sites": [["Rb", "2c", "1/3", "2/3", 0], ["Th", "1b", 0, 0, 0.5], ["F", "3f", 0.2201, 0, 0], ["F", "3g", 0.6657, 0, 0.5]], "relaxed_in": "r²SCAN", "starting_structure": "a measured one from the Crystallography Open Database"}, "ground_state": {"method": "r²SCAN", "program": "our DFT code", "energy_above_hull_meV_per_atom": 0, "magnetic_order": "none"}, "notes_on_the_results": {"notes": ["VASP then ran DD-RSH-CAM on four of the defect's structures and on the perfect cell, with the atoms held. Those are the states that were stable in r²SCAN or might become so, and the hybrid hasn't tested any other charge. The valence-band top is the perfect cell's highest level, moved by r²SCAN's step from its k-point to the true top, and the gap of 12.7 eV is DD-RSH-CAM's by our DFT code. These values leave out spin–orbit coupling, which narrows the ground state's gap by 0.04 eV. DD-RSH-CAM's share of exact exchange falls from 100% at short range to 44% at long range, which is the inverse of the crystal's electronic permittivity, and is half way between at 0.3 Å. Where a band edge is made of f levels, DD-RSH-CAM's gap can be far too wide. In our tests of CeO₂ and ThO₂, whose f shells are empty, it is 5.0 and 7.3 eV, where HSE06 gives 3.6 and 6.1.", "As the Fermi level rises through the gap, the defect's charge goes from +1 to 0, then −1. (+1/0) lies 1.76 eV above the valence-band top and 10.90 eV below the conduction-band bottom. (0/−1) lies 4.10 eV above the valence-band top and 8.57 eV below the conduction-band bottom.", "Counting from the valence-band top, the study from r²SCAN's energies, in HSE06's gap of 8.7 eV, has (0/−1) at 2.71 eV. That puts (0/−1) 6.02 eV below HSE06's conduction-band bottom. That study's energy at a charge of 0 isn't plain r²SCAN's, whose self-interaction tends to spread a carrier. The trapped hole's energy is taken from its orbital, as calculated in the same structure without that carrier.", "At a charge of −1, it has 9 F at 2.35 to 2.51 Å, where Th had 9 F at 2.29 to 2.44 Å. At a charge of 0, with one unpaired electron and 98% of the atoms' spin on two F, it has 9 F at 2.31 to 2.54 Å, where Th had 9 F at 2.29 to 2.44 Å, and lies 0.3 Å off the site. At a charge of +1, it has 9 F at 2.28 to 2.78 Å, where Th had 9 F at 2.29 to 2.44 Å, and lies 0.4 Å off the site, and one F atom has moved 1.5 Å off its site.", "At a charge of +1, DD-RSH-CAM leaves a force of 1.8 eV/Å, net of any in the perfect cell, on an atom, so that state might gain up to some tenths of an eV by relaxing. With self-interaction taken out, the study in r²SCAN traps a hole 2.71 eV from the valence-band top, at a charge of 0. Methods can differ by half an eV or more on such a carrier, even on one structure.", "The 4f electrons of Pr are held in the core, so any band edge, level or trapping that they would bring is left out. Much of the conduction-band bottom lies on Th, whose 5f levels r²SCAN misplaces, so the defect's levels are less sure than usual.", "No starting structure put a second hole into the first one's distortion, so a state with two may lie lower than any here, which would deepen its level or add one.", "In the study in r²SCAN, the last hole at a charge of +1 is bound hardly more deeply, if at all, than one that traps itself in the perfect crystal, which gains 1.81 eV with its self-interaction avoided. So it may belong or pass to the host, and that charge may not be stable."]}, "run_times": {"this_property": ["Our DFT code, r²SCAN DFPT permittivity and Born charges with their ground state (9 atoms, 96 k-points, further k-points of its own for the field's response): 16 s on 4 vCPUs (AMD EPYC).", "Our DFT code, RPA@r²SCAN dielectric matrix at one q-point with its ground state (9 atoms, 2×2×2 k-mesh, 651 empty bands, 150 eV screening cutoff): 16 s on 16 vCPUs (Intel Xeon).", "Our DFT code, DD-RSH-CAM single point (9 atoms, 45 k-points): 14 s on 16 vCPUs (Intel Xeon).", "Our DFT code, DD-RSH-CAM's screened stand-in single point with band energies (9 atoms, 45 k-points, bands at 3 k-points): 50 s on 16 vCPUs (Intel Xeon).", "Our DFT code, r²SCAN single point (9 atoms, 96 k-points): 7 s on 4 vCPUs (AMD EPYC).", "Our DFT code, HSE06 single point with band energies (9 atoms, 45 k-points, bands at 3 k-points): 20 s on 16 vCPUs (AMD EPYC).", "Our DFT code, r²SCAN single point with band energies (9 atoms, 200 k-points, bands at 4 k-points): 10 s on 4 vCPUs (AMD EPYC).", "Our DFT code, r²SCAN DFPT Γ-point phonons, permittivity and Born charges with their ground state (9 atoms, 96 k-points, further k-points of its own for the field's response): 19 s on 16 vCPUs (AMD EPYC).", "pydefect, finite-size charge corrections, 28 runs: 1 to 4 s each on 4 vCPUs, summing to 57 s.", "Its runs, timed or not, include those on the perfect crystal, and the semilocal search for the defect's structures."]}}